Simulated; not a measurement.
{"formula": "WSe2", "space_group": "P6_3/mmc", "property": "a first look at the phonon spectrum and its stability", "method": {"name": "harmonic phonons in a learned potential, starting from the crystal as relaxed in r²SCAN+rVV10", "program": "the learned potential PET-MAD", "settings": {"potential": "PET-MAD"}, "run_in": "PET-MAD", "by_quantity": ["standard entropy: PET-MAD, harmonic, on a structure that the potential relaxed and DFT didn't, at 298 K", "heat capacity: PET-MAD, harmonic, at constant volume, on a structure that the potential relaxed and DFT didn't, at 298 K", "highest phonon at Γ without LO–TO splitting: PET-MAD, harmonic, on a structure that the potential relaxed and DFT didn't"], "in_general": "The potential, and not DFT, relaxes the crystal. Force constants come from moving each atom in a supercell. A potential has no electric fields or spins, so the LO–TO splitting is missing. In PET-MAD, 14 of 217 non-magnetic crystals known at room temperature have imaginary modes, and nine in ten of the stable ones' entropies lie within 8% of measured ones (CRC Handbook; Robie and Hemingway, 1995). The potential gives the forces, and no DFT is run. Our own scripts relax the crystal, and find the force constants and frequencies at the calculated wavevectors. phonopy interpolates, and the scripts sum over its modes.", "caveats": ["The potential has no electric fields, so a polar insulator's LO–TO splitting is missing, and the top of its spectrum may be too low. PET-MAD learned no dispersion forces, so the low modes that move whole layers, chains or molecules are unsure."]}, "notes": ["Dispersion: every mode's frequency in cm⁻¹ along three lines from Γ, in the reciprocal axes of the conventional cell, up to the wave that doubles the primitive cell. A point with * is interpolated."], "values": {"has_no_imaginary_phonon_by_a_learned_potential": true, "lowest_optical_phonon_at_Γ_(negative_if_imaginary)_by_a_learned_potential_in_cm⁻¹": 11, "highest_phonon_at_Γ_without_the_LO_shift_by_a_learned_potential_in_cm⁻¹": 312, "lowest_phonon_among_the_waves_that_double_the_cell_(negative_if_imaginary)_by_a_learned_potential_in_cm⁻¹": 7, "most_imaginary_phonon_(negative_or_0_if_there_is_none)_by_a_learned_potential_in_cm⁻¹": 0, "top_of_the_phonon_spectrum_by_a_learned_potential_in_cm⁻¹": 312, "mean_phonon_frequency_by_a_learned_potential_in_cm⁻¹": 183, "ratio_of_the_lowest_phonon_gap's_upper_edge_to_its_lower_(1_if_there_is_no_gap)_by_a_learned_potential": 1.25, "zero-point_energy_by_a_learned_potential_in_meV_per_atom": 34.0, "vibrational_entropy_at_298_K_by_a_learned_potential_in_J/(K·mol_of_atoms)": 31.5, "harmonic_heat_capacity_at_298_K_by_a_learned_potential_in_J/(K·mol_of_atoms)": 23.2}, "structure": {"cell": {"a": 3.3, "c": 13.149}, "sites": [["W", "2c", "1/3", "2/3", 0.25], ["Se", "4f", "1/3", "2/3", 0.6233]], "relaxed_in": "r²SCAN+rVV10", "starting_structure": "a measured one from the Crystallography Open Database"}, "notes_on_the_results": {"notes": ["Harmonic phonons in the learned potential PET-MAD, which learned r²SCAN, from moving each atom in a supercell at least 13 Å across. The potential itself relaxed the crystal, to 22.36 Å³ per atom (8% more than in r²SCAN+rVV10, with c 7% longer), and every value here is for that structure, which DFT didn't relax. The potential has no electric fields, so a polar insulator's LO–TO splitting is missing, and the top of its spectrum may be too low. PET-MAD learned no dispersion forces, so the low modes that move whole layers, chains or molecules are unsure.", "Structure as PET-MAD, and not DFT, relaxed it: {\"group\": \"P6_3/mmc\", \"cell\": {\"a\": 3.323, \"c\": 14.025}, \"sites\": [[\"W\", \"2c\", \"1/3\", \"2/3\", 0.25], [\"Se\", \"4f\", \"1/3\", \"2/3\", 0.6318]]} Neighbours: W has 6 Se at 2.54 Å and 6 W at 3.32 Å [WSe₆ trigonal prism]. Se has 3 W at 2.54 Å.", "Stability: no mode is imaginary at the wavevectors that were calculated, and the interpolation finds none between them, though it can miss a weak instability to a uniform strain.", "At Γ the optical modes are at 11 (×2), 25, 163 (×2), 165 (×2), 237 (×2), 237 (×2), 245, 251, 311 and 312 cm⁻¹. No mode elsewhere is higher.", "On the zone's boundary, where a wave doubles the cell, the lowest mode at each point is 7 cm⁻¹ at A, 102 cm⁻¹ at M and 102 cm⁻¹ at L. The softest has 54% of its kinetic energy on W and 46% on Se, and moves the atoms mostly perpendicular to c.", "Branches, with each element's share of their kinetic energy: 6 from 0 to 130 cm⁻¹ (59% W, 41% Se); 12 from 163 to 312 cm⁻¹ (80% Se, 20% W). The gap between them is 33 cm⁻¹ wide, and the frequency of its upper edge is 1.25 times that of its lower edge.", "The mean frequency is 183 cm⁻¹. By element it is 159 for W and 195 for Se. At 298 K the root-mean-square displacement along one axis, averaged over all directions, is 0.079 Å for W and 0.085 Å for Se.", "The zero-point energy is 34.0 meV per atom, and the vibrational free energy, with it, is −15 meV per atom at 298 K, −142 at 600 K and −371 at 1000 K. At 298 K the entropy is 31.5 and the heat capacity at constant volume 23.2 J/(K·mol of atoms), which is 93% of 3R. These leave out anharmonicity, thermal expansion and any part of the electrons or spins.", "Along (ζ, 0, 0), ζ = 0: 0 (×3), 10 (×2), 25, 163 (×2), 165 (×2), 237 (×2), 237 (×2), 245, 251, 311, 312; ζ = 1/8*: 22, 29, 38, 40, 62, 63, 166, 168, 177, 178, 233, 234, 235, 236, 250, 254, 301, 302; ζ = 1/4: 62, 63, 72, 72, 104, 105, 173, 175, 200, 203, 227, 227, 230, 231, 255, 258, 278, 278; ζ = 3/8*: 94, 95, 102, 103, 114, 115, 179, 181, 210, 213, 225, 225, 226, 226, 254, 255, 260, 261; ζ = 1/2: 102, 102, 111, 112, 121, 122, 181, 183, 206, 208, 223, 224, 227, 227, 252, 252, 257, 258.", "Along (ζ, ζ, 0), ζ = 0: as above; ζ = 1/6*: 75, 75, 86, 87, 109, 110, 179, 180, 204, 207, 224, 224, 231, 232, 254, 256, 270, 270; ζ = 1/4: 114, 115 (×2), 116, 118, 119, 194, 196, 209, 212, 216, 217, 231, 232, 249, 249, 250, 250; ζ = 1/3*: 118 (×2), 127, 128, 130 (×2), 202 (×2), 208, 209, 211 (×2), 233, 234, 242 (×2), 246 (×2); ζ = 1/2: 102, 102, 111, 112, 121, 122, 181, 183, 206, 208, 223, 224, 227, 227, 252, 252, 257, 258.", "Along (0, 0, ζ), ζ = 0: as above; ζ = 1/8*: 2 (×2), 5, 10 (×2), 25, 163 (×2), 165 (×2), 237 (×2), 237 (×2), 245, 251, 311, 312; ζ = 1/4*: 4 (×2), 10, 10 (×2), 23, 163 (×2), 164 (×2), 237 (×2), 237 (×2), 246, 250, 311, 312; ζ = 3/8*: 6 (×2), 9 (×2), 14, 21, 164 (×2), 164 (×2), 237 (×2), 237 (×2), 247, 249, 311, 311; ζ = 1/2: 7 (×4), 18 (×2), 164 (×4), 237 (×4), 248 (×2), 311 (×2)."]}, "run_times": {"this_calculation": ["The learned potential PET-MAD, relaxation, and finite-displacement phonons in a supercell (192 atoms, 36 displacements): 25 s on 4 vCPUs (Intel Xeon).", "phonopy, phonon spectrum and thermal properties from given force constants (6 atoms): 1 s on 4 vCPUs (Intel Xeon).", "phonopy, phonon dispersion from given force constants (6 atoms): 1 s on 4 vCPUs (Intel Xeon).", "Together these used 1.8 vCPU-minutes."]}}